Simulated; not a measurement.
{"material": "amorphous Al₆₀Y₂₆Si₁₄ oxynitride with 32% N", "nominal_atomic_percent": {"Al": 25.49, "N": 18.4, "O": 39.11, "Si": 5.95, "Y": 11.05}, "how_its_cells_were_made": "The learned potential PET-MAD-S 1.6 cooled 6 melts of about 100 atoms (starting temperature 3600 to 4100 K) at 80 to 91 K/ps, with its pressure corrected to DFT's, to 45% of their starting temperature, and then to 300 K in a few ps. VASP, in r²SCAN+rVV10 without spin, then relaxed each glass's atoms and volume at 0 K. Springs kept the hot anions from pairing. So fast a quench leaves more disorder than a real glass has, and the composition may really crystallise or unmix.", "cell": "Number 2 of 6. One cell's values scatter about the glass's.", "atoms_in_the_cell": {"Al": 26, "N": 19, "O": 39, "Si": 6, "Y": 11}, "structure": {"method": "A learned potential's quench, last relaxed in r²SCAN+rVV10 by our DFT code.", "cubic_cell_side_angstrom": 10.534, "positions_angstrom": {"Al": [[9.49, 2.88, 10.23], [5.32, 7.09, 9.93], [10.46, 9.77, 7.93], [3.39, 7.77, 4.01], [3.65, 10.24, 3.43], [5.95, 9.46, 1.54], [6.36, 9.09, 4.54], [8.84, 9.46, 2.7], [0.07, 8.36, 5.05], [2.6, 9.72, 6.2], [6.26, 1.41, 3.71], [10.33, 8.9, 10.32], [2.22, 6.53, 6.39], [10.01, 5.16, 5.04], [8.68, 0.36, 5.29], [8.5, 5.93, 0.08], [8.02, 0.06, 10.32], [4.98, 7.38, 6.82], [6.98, 7.02, 2.32], [2.4, 7.72, 8.74], [1.12, 9.42, 2.74], [8.24, 7.24, 5.98], [7.08, 5.33, 7.94], [5.35, 1.14, 6.28], [6.83, 2.31, 8.63], [1.52, 0.77, 0.24]], "N": [[0.43, 6.8, 5.94], [3.64, 4.11, 3.89], [8.48, 6.08, 1.86], [4.36, 1.32, 3.69], [10.25, 8.43, 3.26], [7.54, 3.54, 7.5], [2.91, 7.23, 2.36], [3.57, 8.04, 10.07], [9.27, 9.23, 6.16], [5.42, 5.61, 7.19], [4.02, 9.75, 1.69], [2.16, 9.34, 4.37], [7.16, 8.78, 2.93], [1.85, 2.5, 4.78], [6.55, 7.97, 5.93], [6.74, 0.33, 5.22], [6.85, 5.64, 9.78], [1.54, 5.13, 0.65], [3.19, 8.25, 7.16]], "O": [[2.19, 6.06, 8.2], [2.31, 4.64, 6.22], [9.18, 0.48, 3.61], [9.38, 4.61, 9.79], [5.44, 3.15, 9.36], [3.92, 0.23, 6.7], [4.46, 2.71, 6.05], [8.36, 6.55, 7.61], [9.74, 7.19, 10.32], [7.99, 1.77, 9.86], [6.44, 0.71, 2.11], [3.7, 6.63, 5.28], [4.43, 5.4, 10.18], [1.21, 0.04, 6.97], [5.99, 7.7, 0.92], [5.85, 3.77, 1.27], [9.1, 9.79, 0.95], [9.99, 2.47, 8.44], [9.32, 1.72, 6.19], [6.12, 0.87, 7.89], [9.04, 2.85, 1.44], [1.33, 8.69, 0.99], [6.54, 3.06, 4.13], [6.27, 10.18, 10.35], [3.15, 0.77, 10.08], [0.71, 2.41, 0.32], [8.41, 5.93, 4.87], [0.68, 8.26, 8.64], [10.14, 4.21, 6.64], [3.12, 3.08, 0.97], [0.48, 10.47, 9.66], [9.55, 3.71, 4.03], [1.33, 0.5, 2.03], [5.87, 5.9, 3.1], [2.12, 3.3, 8.95], [1.03, 5.17, 3.89], [5.69, 8.12, 8.46], [8.85, 9.67, 8.95], [4.65, 9.0, 4.23]], "Si": [[3.59, 2.51, 4.55], [9.08, 3.03, 7.16], [1.85, 3.62, 0.05], [2.11, 4.23, 4.63], [3.08, 8.39, 1.11], [5.79, 4.45, 10.35]], "Y": [[4.33, 9.99, 8.89], [1.24, 2.28, 7.08], [7.25, 9.38, 7.54], [7.84, 4.13, 2.72], [3.67, 5.15, 1.86], [4.67, 1.6, 1.03], [10.52, 2.19, 2.9], [10.44, 6.01, 8.36], [5.56, 4.88, 4.97], [3.78, 4.4, 8.03], [0.33, 6.45, 1.91]]}}, "density": {"method": "The volume that VASP's r²SCAN+rVV10 gave after the learned potential's quench.", "known_error": "It was 4% from the measured density (root mean square) in 45 oxide glasses and dense films.", "g_per_cm3": 3.89}, "thermal_conductivity": {"method": "Calculated by the harmonic theory of Allen and Feldman, in r²SCAN+rVV10 without spin, by our plane-wave PAW DFT code. That relaxed the cell's atoms again at its volume, to 0.003 eV/Å, and found its force constants by perturbation theory, at 500 eV and Γ. They were interpolated to 4×4×4 wavevectors, with the long-ranged forces of the Born charges. A mode's diffusivity sums its couplings to the others by the heat flux, and we gave that sum's delta function a Gaussian's standard deviation of 1.4 meV, which is four spacings of the lower half of the modes. The modes have Bose–Einstein statistics, and the structure is frozen at every temperature. Anharmonicity, the long free paths of sound waves, any electrons' heat and a film's interfaces are left out.", "known_error": "It usually reads low, and it failed its check on films. For about 55 bulk oxide glasses at room temperature, it gave a median 0.8 of the measured value, and 0.65 to 1.1 for eight in ten. About a quarter of those were measured as diffusivities, which we multiplied by our own heat capacities. For 19 oxide and nitride films the median was 0.8 too, but that range was 0.5 to 1.6, and it predicted the changes between one laboratory's films no better than assuming none. In–Zn and In–Ga–Zn oxides read 0.45 to 0.75, and no oxide of Hf or Zr could be checked. Other temperatures are nearly unchecked, and the cold values can be much lower still, as Si₃N₄'s was at 100 K.", "at_300_k_w_per_m_k": 1.07, "along_x_y_and_z_at_300_k_w_per_m_k": [1.08, 1.05, 1.06], "by_temperature_w_per_m_k": {"100 K": 0.447, "150 K": 0.677, "200 K": 0.849, "250 K": 0.974, "300 K": 1.07, "400 K": 1.18, "500 K": 1.25, "600 K": 1.29}}, "dielectric_response": {"method": "Perturbation theory in r²SCAN+rVV10 by our DFT code, on a shifted 2×2×2 mesh, with the ions' part from the harmonic modes at Γ. One soft mode can dominate that part in a cell.", "known_error": "These weren't themselves checked against measurements. In 356 oxide cells both constants were a median 2% above those of a method in VASP, whose static constant erred by about 25% against measured oxides. That one was 1.6 to 1.8 times too high for five of nine films with much La or Zr, and only 0.4 to 0.6 of the four highest measured constants, those of Nb₂O₅, SrTa₂O₆, LaLuO₃ and a bismuth borate.", "electronic_dielectric_constant": 3.76, "static_dielectric_constant": 14.0, "mean_born_charges_e": {"Al": 2.74, "N": -2.45, "O": -2.14, "Si": 3.0, "Y": 3.71}}, "run_times": ["r²SCAN+rVV10 relaxation, perturbation theory with a field and Allen–Feldman sums in our DFT code (101 atoms): 359 s on 16 vCPUs (AMD EPYC)."]}